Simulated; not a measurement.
{"material": "amorphous Si₂Ta₂O₉ on GaAs", "family": "amorphous insulators on silicon, germanium and other cubic channels", "design": {"channel": "GaAs", "host": "Si", "guest": "Ta", "share": 0.5, "nitrogen": 0}, "what": "one periodic stack of amorphous Si₂Ta₂O₉ and GaAs(001), with two interfaces", "formula": "Ga48Ta20As40O102Si20", "method": "A stack is periodic, with two abrupt interfaces on GaAs(001), and has no native oxide, interlayer, hydrogen or fixed charge. Both of the channel's faces end in Ga. The insulator has just enough extra anions to take the electrons of the faces' cut bonds. The insulator was melted and quenched between the faces by the learned potential PET-MAD, with every mass set to 25 u, under restraints that keep the channel whole, its back bonds free of anions, the anions apart and the film unpolarised. Then r²SCAN relaxed it for up to about eight steps at one k-point, with the channel's inner planes held, and lined up the two sides by the potentials at their atoms. The insulator's edges are medians over 6 cells of the glass alone, which PET-MAD quenched and r²SCAN relaxed. They are from PBE0 with 1/ε∞ of exact exchange, in one snapshot of PET-MAD's zero-point and 300 K vibrations. The channel's edges are HSE06's at r²SCAN's lattice, with the valence edge raised as spin–orbit coupling raises r²SCAN's. The code is our DFT code, but for the channel's lattice and spin–orbit shift and the glass's ε∞, which are VASP's.", "check_against_measurements": {"summary": "This method failed its check, against internal photoemission from one group on 12 channels and photoemission from seven groups on silicon. Between channels, a change in the insulator's conduction edge over the channel's valence edge was 0.68 eV off (root mean square), where 0.5 was allowed and predicting no change gives 0.70. A change of insulator was 0.69 eV off for electrons, against 0.64, and 0.87 for holes, against 0.92. Without silica, both were about twice as far off as predicting no change. Against internal photoemission, the conduction edges of insulators other than silica lay 0.5 eV too low on silicon, on average, and 0.5 eV too high on germanium. Barriers for holes were 0.7 eV too high on average, and Al₂O₃'s and HfO₂'s on silicon 0.9 to 2.3 eV too high. Nine of the alloy channels weren't compared, SiGe among them. The channel's gap, which the barrier for electrons subtracts, is unchecked, as are the density, the permittivity and the bonds.", "properties": {}}, "caveats": ["The potential feels no long-range field, and it sets where the ions near the interface end up, and so the interface's dipole. Melting eight pairs again in r²SCAN moved their mean barriers by up to 0.7 eV, and the standard errors leave that out.", "A stack has a gap if r²SCAN gives it over 0.3 eV at its one k-point. The others are averaged in, and the mean is unsound if they are the majority.", "By our own rule, a cell is partly crystallised if its cations' strongest Bragg peak is over half a perfect crystal's. Glassy ones have 0.15 to 0.4 of it, and some lie between.", "The hybrid's gaps of these glasses can miss those of real films by about 2 eV either way. Silica's is 9.9 eV against a measured 8.9 (Afanas'ev and Stesmans, 2000)."], "this_stack": {"electron_barrier_ev": 1.858, "hole_barrier_ev": 3.668, "r2scan_gap_at_one_k_point_ev": 1.793}, "mean_of_all_stacks": {"electron_barrier_ev": 1.597, "hole_barrier_ev": 3.928, "percent_with_a_gap": 100.0}, "partly_crystallised": false, "strongest_bragg_peak_of_the_cations": 0.191, "mean_atom_of_the_channel_faces": {"bonds_to_insulator_anions": 2.062, "bonds_to_insulator_cations": 0.062, "bonds_along_the_face": 0.0, "share_with_under_four_bonds": 0.0}, "largest_force_left_ev_angstrom": 0.039, "quench_ps": 14.1, "structure_from_learned_potential": {"lattice_angstrom": [[11.336, 0.0, 0.0], [0.0, 11.336, 0.0], [0.0, 0.0, 32.941]], "sites_fractional": [["Ga", 0.9774, 0.9974, 0.432], ["Ga", 0.2834, 0.2651, 0.4252], ["Ga", 0.9958, 0.4892, 0.4343], ["Ga", 0.2194, 0.7414, 0.4289], ["Ga", 0.5074, 0.0332, 0.4292], ["Ga", 0.7444, 0.2417, 0.4243], ["Ga", 0.4836, 0.5134, 0.4393], ["Ga", 0.7841, 0.7823, 0.4282], ["As", 0.1286, 0.3753, 0.388], ["As", 0.3856, 0.1336, 0.38], ["As", 0.1226, 0.8901, 0.3883], ["As", 0.3703, 0.631, 0.3907], ["As", 0.6326, 0.4, 0.3879], ["As", 0.8744, 0.1245, 0.384], ["As", 0.6247, 0.8833, 0.3916], ["As", 0.8856, 0.6312, 0.3865], ["Ga", 0.0046, 0.2526, 0.3438], ["Ga", 0.2525, 0.0027, 0.3434], ["Ga", 0.005, 0.7558, 0.3442], ["Ga", 0.2501, 0.5011, 0.3446], ["Ga", 0.5147, 0.2662, 0.3432], ["Ga", 0.7463, 0.9987, 0.3435], ["Ga", 0.5018, 0.7546, 0.3466], ["Ga", 0.7594, 0.5111, 0.3438], ["As", 0.125, 0.125, 0.3011], ["As", 0.375, 0.375, 0.3011], ["As", 0.125, 0.625, 0.3011], ["As", 0.375, 0.875, 0.3011], ["As", 0.625, 0.125, 0.3011], ["As", 0.875, 0.375, 0.3011], ["As", 0.625, 0.625, 0.3011], ["As", 0.875, 0.875, 0.3011], ["Ga", 0.0, 0.0, 0.2581], ["Ga", 0.25, 0.25, 0.2581], ["Ga", 0.0, 0.5, 0.2581], ["Ga", 0.25, 0.75, 0.2581], ["Ga", 0.5, 0.0, 0.2581], ["Ga", 0.75, 0.25, 0.2581], ["Ga", 0.5, 0.5, 0.2581], ["Ga", 0.75, 0.75, 0.2581], ["As", 0.125, 0.375, 0.2151], ["As", 0.375, 0.125, 0.2151], ["As", 0.125, 0.875, 0.2151], ["As", 0.375, 0.625, 0.2151], ["As", 0.625, 0.375, 0.2151], ["As", 0.875, 0.125, 0.2151], ["As", 0.625, 0.875, 0.2151], ["As", 0.875, 0.625, 0.2151], ["Ga", 0.0, 0.25, 0.1721], ["Ga", 0.25, 0.0, 0.1721], ["Ga", 0.0, 0.75, 0.1721], ["Ga", 0.25, 0.5, 0.1721], ["Ga", 0.5, 0.25, 0.1721], ["Ga", 0.75, 0.0, 0.1721], ["Ga", 0.5, 0.75, 0.1721], ["Ga", 0.75, 0.5, 0.1721], ["As", 0.125, 0.125, 0.1291], ["As", 0.375, 0.375, 0.1291], ["As", 0.125, 0.625, 0.1291], ["As", 0.375, 0.875, 0.1291], ["As", 0.625, 0.125, 0.1291], ["As", 0.875, 0.375, 0.1291], ["As", 0.625, 0.625, 0.1291], ["As", 0.875, 0.875, 0.1291], ["Ga", 0.9958, 0.0017, 0.0828], ["Ga", 0.2544, 0.2458, 0.0886], ["Ga", 0.9924, 0.5052, 0.0878], ["Ga", 0.2465, 0.7551, 0.0846], ["Ga", 0.5023, 0.9998, 0.084], ["Ga", 0.7498, 0.2491, 0.083], ["Ga", 0.4988, 0.5012, 0.0861], ["Ga", 0.7457, 0.7588, 0.0868], ["As", 0.126, 0.3746, 0.0514], ["As", 0.3792, 0.1343, 0.0424], ["As", 0.122, 0.8771, 0.0382], ["As", 0.3706, 0.6251, 0.043], ["As", 0.619, 0.3772, 0.0423], ["As", 0.8837, 0.1342, 0.0349], ["As", 0.6307, 0.8794, 0.0384], ["As", 0.8721, 0.636, 0.0467], ["Ga", 0.048, 0.2526, 0.9981], ["Ga", 0.2332, 0.0338, 0.0016], ["Ga", 0.0237, 0.7139, 0.9995], ["Ga", 0.2403, 0.4911, 0.0051], ["Ga", 0.4643, 0.2928, 0.9973], ["Ga", 0.7727, 0.9934, 0.9923], ["Ga", 0.5204, 0.7227, 0.0027], ["Ga", 0.7384, 0.5197, 0.005], ["O", 0.3042, 0.3871, 0.8862], ["Si", 0.2382, 0.6089, 0.5703], ["O", 0.6603, 0.6587, 0.7998], ["O", 0.4172, 0.0066, 0.4741], ["Ta", 0.0654, 0.154, 0.8426], ["O", 0.0405, 0.8491, 0.7466], ["Ta", 0.9958, 0.5, 0.9395], ["Ta", 0.1482, 0.1309, 0.6668], ["Si", 0.7681, 0.405, 0.49], ["O", 0.7786, 0.8944, 0.6814], ["O", 0.9364, 0.5767, 0.6206], ["O", 0.2692, 0.0067, 0.6711], ["O", 0.4686, 0.4648, 0.5577], ["O", 0.1579, 0.5795, 0.531], ["Si", 0.8461, 0.7851, 0.9358], ["O", 0.0215, 0.0036, 0.6706], ["Si", 0.3865, 0.4085, 0.5938], ["O", 0.042, 0.2696, 0.6597], ["O", 0.6984, 0.0659, 0.9493], ["Si", 0.2409, 0.1846, 0.5707], ["O", 0.111, 0.4984, 0.6679], ["O", 0.0382, 0.3774, 0.4761], ["O", 0.5025, 0.9773, 0.9126], ["O", 0.3964, 0.8661, 0.7152], ["Ta", 0.7999, 0.4967, 0.6416], ["O", 0.1016, 0.743, 0.8466], ["Ta", 0.3695, 0.8669, 0.9209], ["Ta", 0.2498, 0.2736, 0.9256], ["Ta", 0.5122, 0.47, 0.6891], ["O", 0.4477, 0.5503, 0.9089], ["O", 0.6009, 0.9604, 0.7568], ["O", 0.473, 0.7846, 0.7942], ["Si", 0.3958, 0.9938, 0.6921], ["O", 0.4668, 0.3288, 0.7145], ["Ta", 0.7597, 0.7542, 0.8397], ["Si", 0.5288, 0.2802, 0.4744], ["O", 0.7248, 0.1813, 0.7917], ["O", 0.0798, 0.3598, 0.9536], ["O", 0.5961, 0.5825, 0.984], ["O", 0.1983, 0.7731, 0.4837], ["O", 0.8641, 0.4748, 0.9736], ["O", 0.7014, 0.6268, 0.6246], ["O", 0.4261, 0.6189, 0.6787], ["Si", 0.7922, 0.4714, 0.8713], ["O", 0.3586, 0.668, 0.5541], ["O", 0.1717, 0.1307, 0.6089], ["Ta", 0.5779, 0.1237, 0.9184], ["O", 0.8626, 0.0022, 0.7446], ["O", 0.8395, 0.5058, 0.4633], ["O", 0.2767, 0.2402, 0.6786], ["O", 0.615, 0.7148, 0.8763], ["O", 0.7257, 0.712, 0.4763], ["Si", 0.4752, 0.5971, 0.5374], ["Si", 0.6779, 0.7238, 0.5896], ["O", 0.3015, 0.9456, 0.9619], ["O", 0.3141, 0.9207, 0.8696], ["O", 0.7533, 0.3665, 0.8403], ["O", 0.2984, 0.0815, 0.5422], ["O", 0.8901, 0.7987, 0.8064], ["Si", 0.1802, 0.6688, 0.8795], ["O", 0.6657, 0.2265, 0.5468], ["O", 0.7786, 0.4815, 0.5325], ["O", 0.019, 0.1033, 0.4726], ["Si", 0.3018, 0.9817, 0.8255], ["O", 0.5089, 0.9874, 0.661], ["O", 0.6702, 0.4634, 0.6788], ["O", 0.1597, 0.6905, 0.6013], ["O", 0.9651, 0.7564, 0.6723], ["O", 0.6875, 0.4931, 0.9048], ["O", 0.1016, 0.568, 0.9003], ["Ta", 0.5965, 0.6247, 0.9219], ["O", 0.2788, 0.2743, 0.7575], ["O", 0.7261, 0.7188, 0.9477], ["O", 0.1664, 0.1609, 0.9739], ["O", 0.8741, 0.893, 0.9667], ["O", 0.8385, 0.8166, 0.8879], ["O", 0.457, 0.4184, 0.6364], ["Si", 0.1147, 0.6625, 0.4942], ["O", 0.9105, 0.4326, 0.8952], ["O", 0.9131, 0.2182, 0.5483], ["O", 0.4164, 0.1046, 0.7227], ["O", 0.8236, 0.2791, 0.4755], ["Si", 0.3743, 0.5045, 0.8701], ["O", 0.4646, 0.5014, 0.8307], ["O", 0.7767, 0.365, 0.6094], ["O", 0.652, 0.8515, 0.6103], ["O", 0.6247, 0.3851, 0.4831], ["O", 0.9557, 0.6925, 0.9471], ["O", 0.4552, 0.213, 0.5082], ["Si", 0.0319, 0.3889, 0.686], ["O", 0.2815, 0.6018, 0.8535], ["Ta", 0.7176, 0.0721, 0.7479], ["Ta", 0.3325, 0.7133, 0.7119], ["Si", 0.3592, 0.2361, 0.7188], ["Si", 0.353, 0.1135, 0.498], ["O", 0.6599, 0.1711, 0.8703], ["Si", 0.5415, 0.9081, 0.7996], ["Ta", 0.0546, 0.851, 0.8063], ["O", 0.1139, 0.6003, 0.4491], ["O", 0.1454, 0.2509, 0.5413], ["Ta", 0.7796, 0.2187, 0.5812], ["O", 0.7972, 0.7297, 0.5614], ["O", 0.3436, 0.2757, 0.5848], ["O", 0.5505, 0.2518, 0.9528], ["O", 0.426, 0.3539, 0.4477], ["O", 0.338, 0.6369, 0.7602], ["O", 0.0226, 0.9908, 0.8332], ["O", 0.4778, 0.7574, 0.9485], ["Ta", 0.6721, 0.977, 0.6496], ["O", 0.226, 0.1021, 0.8301], ["O", 0.7484, 0.0819, 0.6135], ["Ta", 0.8202, 0.6416, 0.5135], ["O", 0.1209, 0.215, 0.8914], ["O", 0.2675, 0.4901, 0.5953], ["O", 0.8807, 0.888, 0.4516], ["O", 0.0746, 0.2566, 0.7983], ["O", 0.2522, 0.1797, 0.4706], ["O", 0.6589, 0.8938, 0.8269], ["O", 0.3666, 0.1713, 0.9185], ["O", 0.1126, 0.1422, 0.7266], ["Ta", 0.5057, 0.6172, 0.7908], ["Ta", 0.0218, 0.2378, 0.5035], ["O", 0.8971, 0.4392, 0.6845], ["O", 0.5993, 0.1767, 0.4474], ["O", 0.2196, 0.8977, 0.7968], ["O", 0.3241, 0.369, 0.9744], ["O", 0.1127, 0.5779, 0.9844], ["O", 0.5835, 0.6735, 0.5568], ["O", 0.1872, 0.714, 0.6869], ["O", 0.8945, 0.1817, 0.8486], ["O", 0.9754, 0.6855, 0.5046], ["Si", 0.7607, 0.2237, 0.8388], ["Ta", 0.945, 0.8988, 0.703], ["O", 0.6901, 0.1105, 0.6945], ["Ta", 0.0714, 0.6479, 0.6476], ["O", 0.4819, 0.5883, 0.4887], ["O", 0.0747, 0.3715, 0.7321], ["O", 0.8196, 0.5967, 0.8507], ["Si", 0.1358, 0.2584, 0.7538], ["O", 0.5398, 0.5386, 0.7426], ["O", 0.2473, 0.7466, 0.9137], ["O", 0.4384, 0.003, 0.8108]]}, "structure_after_r2scan": {"lattice_angstrom": [[11.336, 0.0, 0.0], [0.0, 11.336, 0.0], [0.0, 0.0, 32.941]], "sites_fractional": [["Ga", 0.9747, 0.9882, 0.4306], ["Ga", 0.279, 0.2588, 0.4258], ["Ga", 0.9934, 0.4803, 0.4348], ["Ga", 0.2175, 0.7336, 0.4294], ["Ga", 0.503, 0.0256, 0.4292], ["Ga", 0.7397, 0.2343, 0.4248], ["Ga", 0.4832, 0.5029, 0.4394], ["Ga", 0.7791, 0.7762, 0.4289], ["As", 0.1267, 0.3698, 0.3884], ["As", 0.3829, 0.1295, 0.3803], ["As", 0.1223, 0.8832, 0.3885], ["As", 0.3694, 0.6254, 0.3916], ["As", 0.6314, 0.3953, 0.3889], ["As", 0.8717, 0.1206, 0.3842], ["As", 0.6218, 0.8787, 0.3917], ["As", 0.8838, 0.6267, 0.3878], ["Ga", 0.0016, 0.2497, 0.3438], ["Ga", 0.2503, 0.0, 0.3434], ["Ga", 0.0022, 0.7521, 0.3444], ["Ga", 0.248, 0.4988, 0.345], ["Ga", 0.5117, 0.2629, 0.3436], ["Ga", 0.7434, 0.9957, 0.3436], ["Ga", 0.4988, 0.751, 0.3465], ["Ga", 0.7576, 0.509, 0.3441], ["As", 0.125, 0.125, 0.3011], ["As", 0.375, 0.375, 0.3011], ["As", 0.125, 0.625, 0.3011], ["As", 0.375, 0.875, 0.3011], ["As", 0.625, 0.125, 0.3011], ["As", 0.875, 0.375, 0.3011], ["As", 0.625, 0.625, 0.3011], ["As", 0.875, 0.875, 0.3011], ["Ga", 0.0, 0.0, 0.2581], ["Ga", 0.25, 0.25, 0.2581], ["Ga", 0.0, 0.5, 0.2581], ["Ga", 0.25, 0.75, 0.2581], ["Ga", 0.5, 0.0, 0.2581], ["Ga", 0.75, 0.25, 0.2581], ["Ga", 0.5, 0.5, 0.2581], ["Ga", 0.75, 0.75, 0.2581], ["As", 0.125, 0.375, 0.2151], ["As", 0.375, 0.125, 0.2151], ["As", 0.125, 0.875, 0.2151], ["As", 0.375, 0.625, 0.2151], ["As", 0.625, 0.375, 0.2151], ["As", 0.875, 0.125, 0.2151], ["As", 0.625, 0.875, 0.2151], ["As", 0.875, 0.625, 0.2151], ["Ga", 0.0, 0.25, 0.1721], ["Ga", 0.25, 0.0, 0.1721], ["Ga", 0.0, 0.75, 0.1721], ["Ga", 0.25, 0.5, 0.1721], ["Ga", 0.5, 0.25, 0.1721], ["Ga", 0.75, 0.0, 0.1721], ["Ga", 0.5, 0.75, 0.1721], ["Ga", 0.75, 0.5, 0.1721], ["As", 0.125, 0.125, 0.1291], ["As", 0.375, 0.375, 0.1291], ["As", 0.125, 0.625, 0.1291], ["As", 0.375, 0.875, 0.1291], ["As", 0.625, 0.125, 0.1291], ["As", 0.875, 0.375, 0.1291], ["As", 0.625, 0.625, 0.1291], ["As", 0.875, 0.875, 0.1291], ["Ga", 0.9968, 0.9985, 0.083], ["Ga", 0.2577, 0.242, 0.0886], ["Ga", 0.9952, 0.5018, 0.0879], ["Ga", 0.2479, 0.7522, 0.0849], ["Ga", 0.5042, 0.9971, 0.0844], ["Ga", 0.7524, 0.2446, 0.0834], ["Ga", 0.5008, 0.4979, 0.0864], ["Ga", 0.7483, 0.7553, 0.0869], ["As", 0.1248, 0.3663, 0.0517], ["As", 0.3819, 0.1285, 0.0423], ["As", 0.1202, 0.8688, 0.0386], ["As", 0.3684, 0.6173, 0.0433], ["As", 0.6197, 0.3698, 0.0432], ["As", 0.8817, 0.1253, 0.0345], ["As", 0.6283, 0.8705, 0.0391], ["As", 0.8742, 0.6311, 0.0467], ["Ga", 0.0483, 0.2392, 0.9994], ["Ga", 0.2363, 0.0211, 0.0033], ["Ga", 0.0262, 0.7032, 0.9989], ["Ga", 0.241, 0.4797, 0.0053], ["Ga", 0.4672, 0.2853, 0.997], ["Ga", 0.769, 0.9782, 0.9934], ["Ga", 0.5196, 0.7123, 0.0035], ["Ga", 0.74, 0.512, 0.0065], ["O", 0.3001, 0.3675, 0.8872], ["Si", 0.23, 0.5959, 0.5707], ["O", 0.6586, 0.6313, 0.801], ["O", 0.4096, 0.9967, 0.4732], ["Ta", 0.0644, 0.1307, 0.8444], ["O", 0.0367, 0.8252, 0.7472], ["Ta", 0.996, 0.4843, 0.9408], ["Ta", 0.142, 0.1084, 0.6676], ["Si", 0.7616, 0.3953, 0.4907], ["O", 0.7751, 0.8719, 0.6815], ["O", 0.9346, 0.5525, 0.6214], ["O", 0.2629, 0.9843, 0.6723], ["O", 0.4579, 0.4479, 0.5579], ["O", 0.1482, 0.5724, 0.5314], ["Si", 0.8437, 0.7687, 0.9366], ["O", 0.0162, 0.9812, 0.6722], ["Si", 0.375, 0.3923, 0.5938], ["O", 0.0352, 0.2465, 0.6619], ["O", 0.6829, 0.0455, 0.9523], ["Si", 0.2289, 0.1686, 0.5705], ["O", 0.1065, 0.4742, 0.6689], ["O", 0.0289, 0.3685, 0.4772], ["O", 0.4937, 0.9617, 0.9113], ["O", 0.3892, 0.8439, 0.7174], ["Ta", 0.7979, 0.4725, 0.6417], ["O", 0.1011, 0.7251, 0.8489], ["Ta", 0.3667, 0.8489, 0.9223], ["Ta", 0.248, 0.2563, 0.9277], ["Ta", 0.5078, 0.4472, 0.689], ["O", 0.4467, 0.5278, 0.9112], ["O", 0.5963, 0.9334, 0.7575], ["O", 0.4709, 0.7554, 0.7938], ["Si", 0.3888, 0.9704, 0.6939], ["O", 0.4618, 0.3054, 0.7139], ["Ta", 0.7575, 0.7294, 0.841], ["Si", 0.5228, 0.27, 0.4748], ["O", 0.7227, 0.1558, 0.7943], ["O", 0.0824, 0.3451, 0.9546], ["O", 0.593, 0.5695, 0.9862], ["O", 0.1928, 0.7662, 0.484], ["O", 0.865, 0.4639, 0.9751], ["O", 0.6985, 0.6021, 0.6248], ["O", 0.4262, 0.5998, 0.6809], ["Si", 0.7906, 0.4479, 0.8739], ["O", 0.3517, 0.6529, 0.555], ["O", 0.1651, 0.1112, 0.6095], ["Ta", 0.5693, 0.1086, 0.9197], ["O", 0.8563, 0.9737, 0.7465], ["O", 0.8302, 0.4965, 0.4635], ["O", 0.2708, 0.2175, 0.6794], ["O", 0.614, 0.6903, 0.8776], ["O", 0.7197, 0.7047, 0.4768], ["Si", 0.4674, 0.5807, 0.5381], ["Si", 0.6735, 0.7012, 0.5905], ["O", 0.3024, 0.9284, 0.964], ["O", 0.3067, 0.893, 0.8702], ["O", 0.7528, 0.3432, 0.8427], ["O", 0.2888, 0.0689, 0.5413], ["O", 0.8882, 0.7711, 0.8072], ["Si", 0.1801, 0.6512, 0.8817], ["O", 0.6543, 0.2172, 0.5479], ["O", 0.7751, 0.4697, 0.5332], ["O", 0.0145, 0.0955, 0.4711], ["Si", 0.2971, 0.9551, 0.8263], ["O", 0.5019, 0.9641, 0.6628], ["O", 0.6645, 0.4348, 0.6774], ["O", 0.1543, 0.6759, 0.603], ["O", 0.9619, 0.7313, 0.6739], ["O", 0.6861, 0.4712, 0.9074], ["O", 0.0998, 0.5484, 0.9004], ["Ta", 0.5948, 0.6037, 0.9239], ["O", 0.2745, 0.2551, 0.7581], ["O", 0.7264, 0.6981, 0.949], ["O", 0.1674, 0.1475, 0.9755], ["O", 0.8691, 0.8793, 0.9665], ["O", 0.8339, 0.7972, 0.8884], ["O", 0.4451, 0.4011, 0.6366], ["Si", 0.109, 0.6556, 0.494], ["O", 0.9096, 0.4113, 0.8976], ["O", 0.9015, 0.1869, 0.5472], ["O", 0.4084, 0.082, 0.7244], ["O", 0.8182, 0.269, 0.4768], ["Si", 0.373, 0.4839, 0.8722], ["O", 0.4623, 0.4753, 0.8327], ["O", 0.7851, 0.3393, 0.6099], ["O", 0.6443, 0.8264, 0.6125], ["O", 0.6188, 0.3741, 0.4841], ["O", 0.9564, 0.6796, 0.947], ["O", 0.4485, 0.2014, 0.5081], ["Si", 0.0259, 0.3673, 0.6876], ["O", 0.2841, 0.586, 0.8562], ["Ta", 0.7128, 0.047, 0.7502], ["Ta", 0.3288, 0.6891, 0.7145], ["Si", 0.3536, 0.2141, 0.7194], ["Si", 0.3454, 0.1028, 0.4976], ["O", 0.6583, 0.1499, 0.8725], ["Si", 0.5373, 0.8801, 0.7999], ["Ta", 0.0511, 0.8275, 0.8074], ["O", 0.1127, 0.5911, 0.4494], ["O", 0.1308, 0.235, 0.5424], ["Ta", 0.7703, 0.1951, 0.5807], ["O", 0.7911, 0.712, 0.5621], ["O", 0.3312, 0.2599, 0.585], ["O", 0.5531, 0.2424, 0.9531], ["O", 0.4218, 0.3452, 0.448], ["O", 0.3358, 0.606, 0.7612], ["O", 0.0199, 0.9679, 0.8336], ["O", 0.4782, 0.7411, 0.9487], ["Ta", 0.6647, 0.9539, 0.6508], ["O", 0.224, 0.0774, 0.8308], ["O", 0.7325, 0.0604, 0.6139], ["Ta", 0.8154, 0.6302, 0.5126], ["O", 0.1224, 0.1912, 0.893], ["O", 0.2566, 0.4747, 0.5947], ["O", 0.8751, 0.8834, 0.4514], ["O", 0.0729, 0.2333, 0.8001], ["O", 0.2456, 0.1716, 0.4706], ["O", 0.655, 0.8664, 0.8271], ["O", 0.3691, 0.1564, 0.9221], ["O", 0.1095, 0.1205, 0.7279], ["Ta", 0.505, 0.5881, 0.7918], ["Ta", 0.0094, 0.2258, 0.5031], ["O", 0.8918, 0.4197, 0.6863], ["O", 0.5952, 0.1684, 0.4476], ["O", 0.216, 0.8729, 0.7966], ["O", 0.3233, 0.3564, 0.9748], ["O", 0.1131, 0.5658, 0.9846], ["O", 0.5766, 0.6531, 0.5584], ["O", 0.1843, 0.6845, 0.6892], ["O", 0.8929, 0.158, 0.851], ["O", 0.9689, 0.6793, 0.5029], ["Si", 0.7593, 0.2002, 0.8409], ["Ta", 0.9401, 0.8749, 0.7043], ["O", 0.6848, 0.0852, 0.6969], ["Ta", 0.0684, 0.6251, 0.649], ["O", 0.4749, 0.5745, 0.4895], ["O", 0.0683, 0.3492, 0.7338], ["O", 0.8165, 0.5729, 0.8526], ["Si", 0.1316, 0.2367, 0.7552], ["O", 0.5391, 0.5109, 0.7433], ["O", 0.2428, 0.7274, 0.9173], ["O", 0.4341, 0.9739, 0.8115]]}, "definitions": "The barrier for holes is the channel's valence edge less the insulator's, and that for electrons is the insulator's conduction edge less the channel's. By our own rule, the glass's valence edge passes over one filled level for every 20 anions, which in oxides usually puts it 0.2 to 0.7 eV under the highest, and with nitrogen can put it further. Its conduction edge passes over up to as many empty levels that are spread over fewer than ten atoms.", "run_times": ["r²SCAN and HSE06 on the channel's crystal in our DFT code (8 atoms): 46 s on 16 vCPUs (Intel Xeon).", "melt, quench and vibrations of the glass with PET-MAD, 6 runs (104 atoms): 1,718 to 2,191 s each on 4 vCPUs (AMD EPYC).", "r²SCAN relaxation of the glass in our DFT code, 6 runs (104 atoms): 182 to 539 s each on 16 vCPUs (AMD EPYC, Intel Xeon).", "levels of the glass in our DFT code, once with HSE06 and twice with dielectric-dependent PBE0, 6 runs (104 atoms): 229 to 577 s each on 16 vCPUs (AMD EPYC, Intel Xeon).", "melt and quench of the insulator on the channel with PET-MAD, 10 runs (230 atoms): 850 to 1,255 s each on 16 vCPUs (AMD EPYC, Intel Xeon).", "r²SCAN relaxation of the stack in our DFT code, 10 runs (230 atoms): 237 to 478 s each on 16 vCPUs (AMD EPYC, Intel Xeon)."]}